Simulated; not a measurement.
{"formula": "KAlSi3O8", "space_group": "P-1", "property": "relaxed structure and formation energy", "method": {"name": "r²SCAN", "program": "dft", "known_error": "On oxides and halides in our tests, it missed measured formation enthalpies by 0.07 eV per atom and volumes by 1% on average. Its competing phases and elements may have used one too. Put on one zero, their energies agreed within 0.13 meV per atom in nine of ten, but about one magnetic run in fifty ended in another state."}, "notes": ["A learned potential took the relaxation's first steps, and DFT finished it. No distortion of lower symmetry was looked for, except any that an order of spins or orbitals brings, so the crystal may be unstable against one.", "The hull is built from a list of measured and predicted phases of these elements, in the same method. Most of those were relaxed by a learned potential and then loosely by DFT, which in a few left the potential's cell as it was.", "A label such as Si1 counts that element's sites, in the structure's order.", "The formation energy is relative to bcc K, fcc Al, diamond Si and O₂ molecules.", "The gap in r²SCAN is typically 20 to 30% too narrow, by our tests."], "structure": {"cell": {"a": 7.244, "b": 7.635, "c": 7.938, "alpha": 113.02, "beta": 104.31, "gamma": 103.66}, "sites": [["K", "2i", 0.135, 0.2891, 0.2728], ["Al", "2i", 0.2171, 0.823, 0.1981], ["Si", "2i", 0.2325, 0.1901, 0.8303], ["Si", "2i", 0.3398, 0.5905, 0.8313], ["Si", "2i", 0.3507, 0.8196, 0.5912], ["O", "2i", 0.0174, 0.144, 0.8558], ["O", "2i", 0.2204, 0.6742, 0.9687], ["O", "2i", 0.241, 0.9744, 0.6901], ["O", "2i", 0.2511, 0.715, 0.3547], ["O", "2i", 0.2703, 0.3421, 0.7342], ["O", "2i", 0.2848, 0.6292, 0.6407], ["O", "2i", 0.4048, 0.069, 0.314], ["O", "2i", 0.4119, 0.3016, 0.0508]], "relaxed_in": "r²SCAN", "before_relaxation": {"source": "a calculated one from the Materials Project", "space_group": "P-1", "cell": {"a": 7.326, "b": 7.723, "c": 8.027, "alpha": 112.91, "beta": 104.45, "gamma": 103.49}, "sites": [["K", "2i", 0.1373, 0.2906, 0.2758], ["Al", "2i", 0.217, 0.8221, 0.1996], ["Si", "2i", 0.2321, 0.1926, 0.8293], ["Si", "2i", 0.3402, 0.5929, 0.8341], ["Si", "2i", 0.352, 0.8233, 0.5946], ["O", "2i", 0.0178, 0.146, 0.8552], ["O", "2i", 0.2203, 0.6744, 0.9708], ["O", "2i", 0.2408, 0.9772, 0.6908], ["O", "2i", 0.2519, 0.717, 0.3583], ["O", "2i", 0.2688, 0.3446, 0.7332], ["O", "2i", 0.287, 0.634, 0.645], ["O", "2i", 0.4042, 0.0662, 0.3116], ["O", "2i", 0.412, 0.303, 0.0488]]}}, "values": {"formation_energy_eV_per_atom": -3.047, "energy_above_hull_meV_per_atom": 0, "cohesive_energy_eV_per_atom": 6.21, "band_gap_eV": 5.69, "gap_is_direct": false, "least_direct_gap_eV": 5.76, "density_g_per_cm3": 2.54, "volume_Å3_per_atom": 13.97, "magnetic_order": "none", "dimensions_of_bonding": 3, "is_polar": false, "nearest_neighbours_Å": {"Si–O": 1.59, "Al–O": 1.74, "K–O": 2.76}, "neighbours": {"K": "10 O at 2.76 to 3.42 Å [1 more O at 3.94 Å]", "Al": "4 O (2 at 1.74 and 2 at 1.75 Å) [AlO₄ tetrahedron, angles 105 to 114°]", "Si1, Si2 and Si3": "4 O at 1.59 to 1.65 Å [SiO₄ tetrahedron, angles 104 to 115°]", "O1": "1 Si at 1.60 Å, 1 Al at 1.75 Å (Si–O–Al 144°) and 2 K at 2.86 and 2.88 Å", "O2, O4 and O7": "1 Si at 1.59 to 1.60 Å, 1 Al at 1.74 to 1.75 Å (Si–O–Al 131 to 151°) and 1 K at 2.90 to 2.95 Å", "O3 and O5": "2 Si at 1.61 to 1.63 Å (131 to 156° apart) and 1 K at 3.13 to 3.38 Å", "O6": "2 Si at 1.63 and 1.65 Å (138° apart) and 2 K at 2.76 and 3.42 Å", "O8": "2 Si at 1.63 Å (142° apart) and 1 K at 2.99 Å"}, "shortest_distances_of_other_pairs_Å": {"Si–Si": 2.97, "Al–Si": 3.04, "K–Si": 3.51, "K–Al": 3.59}, "lowest_mixture_of_other_formulas": [{"formula": "KAlSi2O6", "space_group": "I4_1/a", "share_of_atoms": 0.769, "formation_energy_eV_per_atom": -3.032, "structure_is_from": "the Materials Project"}, {"formula": "SiO2", "space_group": "P3_221", "share_of_atoms": 0.231, "formation_energy_eV_per_atom": -3.021, "structure_is_from": "the Materials Project"}], "energy_above_that_mixture_meV_per_atom": -18}, "measured": ["The measured heat capacity is 15.55 J/(K·mol of atoms), at 298 K (assessed by Robie and Hemingway, U.S. Geological Survey Bulletin 2131, 1995).", "The measured standard entropy is 16.48 J/(K·mol of atoms), at 298 K (assessed by Robie and Hemingway, U.S. Geological Survey Bulletin 2131, 1995).", "Measured: cohesive energy 5.8108 eV per atom (microcline, atomization enthalpy at 298 K, thermochemical enthalpies).", "Measured: cohesive energy 5.8108 eV per atom (microcline, 298 K, thermochemical).", "Measured: density 2.56 g/cm³ (microcline, amazonite).", "Measured: density 2.57 g/cm³ (triclinic (amazonstone)).", "Measured: density 2.6 g/cm³ (microcline, specific gravity).", "Measured: formation enthalpy -946 kcal/mol (microcline, 298 K).", "Measured: formation enthalpy -3974.6 kJ/mol (microcline, 298.15 K).", "Measured: formation enthalpy -3799 kJ/mol (microcline, single crystal, 298 K)."], "notes_on_the_results": {"notes": ["Through its 4 O, Al shares corners with 4 Si. Through their 4 O, Si1 and Si2 each share corners with 1 Al and 3 Si (Si–O–Si 131 to 156°). Through its 4 O, Si3 shares corners with 2 Al and 2 Si (Si–O–Si 138 to 156°). That count leaves out K.", "Another structure of this formula, one from the Materials Project in space group C2, lies 7 meV per atom above the crystal.", "The relaxed crystal is itself among the listed phases, one from the Materials Project, and the Materials Project or the COD lists a sample in its space group.", "No moments survive from a start with parallel spins.", "The band gap is indirect, from the zone-boundary point k = (0.5, 0, −0.5) to Γ. The least direct gap lies at Γ. Here k is in the reciprocal axes of the conventional cell."]}, "run_times": {"relaxation_and_ground_state": ["The learned potential PET-MAD, first guess at the structure, which DFT may not use (26 atoms): 19 s on 4 vCPUs (AMD EPYC).", "r²SCAN single point, 2 runs (26 atoms): 10 s (36 k-points, spin-polarised) and 16 s (120 k-points) on 16 vCPUs (AMD EPYC).", "r²SCAN relaxation (26 atoms, 36 k-points, 4 steps): 16 s on 16 vCPUs (AMD EPYC).", "r²SCAN single point with band energies, 3 runs (26 atoms, 36 k-points): from 10 s (bands at 29 k-points) to 19 s (bands at 124 k-points) on 16 vCPUs (AMD EPYC), summing to 40 s.", "Together these used 23 vCPU-minutes."]}}